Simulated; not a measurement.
{"formula": "Ag7AlF12", "space_group": "P-1", "property": "magnetic ground state among collinear orders", "method": {"name": "r²SCAN", "program": "dft", "known_error": "On insulators without a U in our tests, it told rightly whether a magnet has a net moment or is an antiferromagnet in 124 of 135, missed measured ordered moments by 0.4 μB on average, and gave an order to 9 of 22 that really have none. Its competing phases and elements may have used any of our builds. Put on one zero, their energies agreed within 0.13 meV per atom in nine of ten, but about one magnetic run in fifty ended in another state."}, "notes": ["The moments are spins alone, and a site's is that within a sphere whose radius is about 0.4 of its atom's shortest bond.", "A label such as Ag4 counts that element's sites, in the structure's order."], "caution": "Some of these results are doubtful; see the notes after them.", "values": {"magnetic_order": "antiferromagnetic", "kind_of_order_is_decided_in_this_method": true, "net_moment_μB_per_formula_unit": 0.0, "site_moments_μB": {"Ag4": [0.03, -0.03], "Ag2": [0.42, -0.42], "F4": [0.08, -0.08], "F6": [0.08, -0.08], "F3": [0.09, -0.09], "F2": [0.04, -0.04]}}, "structure": {"cell": {"a": 5.931, "b": 6.914, "c": 8.075, "alpha": 105.81, "beta": 100.43, "gamma": 114.91}, "sites": [["Ag", "1a", 0, 0, 0], ["Ag", "2i", 0.2128, 0.4939, 0.8612], ["Ag", "2i", 0.2727, 0.4972, 0.3953], ["Ag", "2i", 0.4909, 0.9732, 0.7507], ["Al", "1b", 0, 0, 0.5], ["F", "2i", 0.028, 0.7476, 0.5017], ["F", "2i", 0.1639, 0.1422, 0.7472], ["F", "2i", 0.196, 0.6566, 0.1779], ["F", "2i", 0.1985, 0.8097, 0.8923], ["F", "2i", 0.3179, 0.1313, 0.4716], ["F", "2i", 0.4012, 0.3308, 0.1473]], "relaxed_in": "r²SCAN", "starting_structure": "a calculated one from the Alexandria database"}, "ground_state": {"method": "r²SCAN", "program": "dft", "energy_above_hull_meV_per_atom": 18}, "notes_on_the_results": {"notes": ["The crystal's relaxation began in space group R-3 with 20 atoms in the primitive cell, and didn't keep that symmetry.", "Spins are opposed in half of the Ag2–Ag2 pairs at 3.68 Å. The spins form alternating (−1 1 2) layers, 3.0 Å apart.", "This is the lowest state found from 23 collinear starts. With the two compared states relaxed and with the full k-points, this state lies 544 meV per magnetic atom below parallel spins. The atoms that count as magnetic here are 2/7 of the Ag.", "A start with parallel spins that is relaxed from this order's structure ends 19.7 meV per magnetic atom above it. So the larger difference holds a change of structure, and isn't only a coupling of the spins.", "Without a U, the gap in r²SCAN of a compound with moments on an open d shell can be several times too narrow."]}}